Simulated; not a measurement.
{"formula": "CuZnPdO4", "space_group": "Imma", "property": "lattice thermal conductivity", "of": {"temperature_K": 300}, "method": {"name": "the phonons' Boltzmann equation with three-phonon, four-phonon and isotope scattering but none by spins, and wave-like tunnelling between branches, on forces from r²SCAN", "program": "The DFT code, phono3py 4.13 and FourPhonon 1.3, with our own scripts for the force constants", "known_error": "In our test of r²SCAN near 300 K on 44 crystals that are bonded in three dimensions, it lay typically 13% above single crystals' measured values and 50% above polycrystals', and one in ten was off by a factor of 2. None of those was a metal or a magnet, or held hydrogen."}, "notes": ["The conductivity is a mean over directions, for the perfect lattice as it is at 0 K, whether or not that survives to this temperature.", "The force constants were fitted to the forces in 50 randomly displaced supercells, with Born charges found by perturbation theory with PBEsol+U, on the crystal as relaxed in that, with a U of 7 eV on Cu.", "The strongest bonds set the cubic forces' share, which says little of a loosely held atom.", "The carriers' medians are weighted by the heat that each mode carries, and that of the free path needn't be the product of the other two. These medians follow whichever modes still carry the heat, so more scattering can raise them.", "Branches are counted from the lowest at each wavevector.", "The phonons' mesh has 630 wavevectors, and a listed mode's share of the heat is that of all its equivalent wavevectors together. The modes nearest Γ also stand for the longer waves that the mesh misses, so their shares, and those of the lowest frequencies, depend on the mesh.", "Tunnelling between branches is in the conductivity, and is left out of the shares of the heat and of the medians.", "The grains' walls are taken to scatter every phonon. The values by axis within one grain include tunnelling.", "The crystal is taken as perfectly ordered, and any mixing of its elements on one kind of site, as in a solid solution, would usually lower the conductivity, and greatly if their masses differ widely.", "An element's sites are numbered in the order in which the structure lists them.", "The heat capacity and the diffusivity too are the vibrations' alone.", "Wavevectors q are in the reciprocal axes of the conventional cell.", "The remaining notes are on the crystal's structure and ground state.", "r²SCAN binds monovalent Cu in oxides too weakly against divalent Cu and the metal, by about 0.1 eV for each Cu atom in our test against measurement. So it makes Cu₂O unstable against CuO and Cu, though the real one is stable.", "r²SCAN can choose the wrong magnetic order, or give one to a crystal that really has none."], "caution": "The crystal's structure or ground state is in some doubt; see the notes after the results.", "structure": {"cell": {"a": 5.684, "b": 5.952, "c": 9.02}, "sites": [["Cu", "4c", 0.25, 0.25, 0.25], ["Zn", "4e", 0, 0.25, 0.6577], ["Pd", "4a", 0, 0, 0], ["O", "8h", 0, 0.0277, 0.2226], ["O", "8i", 0.2358, 0.25, 0.9856]], "relaxed_in": "r²SCAN", "starting_structure": "a calculated one from the Alexandria database"}, "values": {"conductivity_W_per_m_K": 25, "conductivity_by_axis_W_per_m_K": {"a": 24, "b": 32, "c": 20}, "isotopically_pure_conductivity_W_per_m_K": 26, "conductivity_in_100_nm_grains_W_per_m_K": 11, "conductivity_by_axis_within_one_100_nm_grain_W_per_m_K": {"a": 10, "b": 15, "c": 7.4}, "frequency_below_which_heat_is_carried_in_100_nm_grains_cm-1": {"50%": 89, "90%": 258}, "percent_of_heat_by_the_lowest_three_branches_in_100_nm_grains": 67, "lattice_thermal_diffusivity_mm2_per_s": 8.8, "isochoric_heat_capacity_MJ_per_m3_K": 2.9, "heat_carriers": {"median_free_path_nm": 160, "median_speed_km_per_s": 3.0, "median_lifetime_ps": 43, "percent_of_heat_capacity_that_carries_half_the_heat": 0.8}, "frequency_below_which_heat_is_carried_cm-1": {"50%": 61, "90%": 155}, "percent_of_heat_by_frequency_cm-1": {"0 to 25": 7, "25 to 50": 26, "50 to 75": 30, "75 to 100": 17, "100 to 125": 7, "125 to 150": 2, "150 to 175": 2, "175 to 200": 2, "200 to 225": 1, "225 to 250": 1, "over 250": 5}, "percent_of_heat_by_branch": {"1": 24, "2": 40, "3": 21, "4": 3, "5": 1, "6": 1, "7 to 42": 10}, "modes_that_carry_the_most_heat": [{"branch": 2, "at": "q = (1/9, 1/7, 1/5)", "equivalent_wavevectors": 8, "frequency_cm-1": 43, "speed_km_per_s": 3.4, "lifetime_ps": 130, "percent_of_heat": 3.0}, {"branch": 2, "at": "q = (1/9, 1/7, 0)", "equivalent_wavevectors": 4, "frequency_cm-1": 36, "speed_km_per_s": 3.7, "lifetime_ps": 190, "percent_of_heat": 2.8}, {"branch": 2, "at": "q = (0, 1/7, 0)", "equivalent_wavevectors": 2, "frequency_cm-1": 25, "speed_km_per_s": 3.1, "lifetime_ps": 360, "percent_of_heat": 2.6}, {"branch": 3, "at": "q = (1/9, 0, 0)", "equivalent_wavevectors": 2, "frequency_cm-1": 40, "speed_km_per_s": 6.0, "lifetime_ps": 120, "percent_of_heat": 2.4}, {"branch": 2, "at": "q = (0, 0, 1/5)", "equivalent_wavevectors": 2, "frequency_cm-1": 23, "speed_km_per_s": 3.0, "lifetime_ps": 390, "percent_of_heat": 2.3}, {"branch": 3, "at": "q = (1/9, 0, 1/5)", "equivalent_wavevectors": 4, "frequency_cm-1": 59, "speed_km_per_s": 5.8, "lifetime_ps": 65, "percent_of_heat": 2.2}, {"branch": 3, "at": "q = (0, 1/7, 0)", "equivalent_wavevectors": 2, "frequency_cm-1": 54, "speed_km_per_s": 6.5, "lifetime_ps": 72, "percent_of_heat": 2.2}, {"branch": 3, "at": "q = (1/9, 1/7, 1/5)", "equivalent_wavevectors": 8, "frequency_cm-1": 75, "speed_km_per_s": 5.6, "lifetime_ps": 34, "percent_of_heat": 2.0}], "heat_capacity_weighted_anharmonic_linewidth_percent_of_frequency": 0.94, "cubic_forces_at_classical_thermal_displacements_percent_of_harmonic": 16, "four_phonon_percent_of_heat_carrying_phonons_scattering": 5, "tunnelling_percent_of_conductivity": 1}, "ground_state": {"method": "r²SCAN", "program": "dft", "energy_above_hull_meV_per_atom": 1, "magnetic_order": "antiferromagnetic"}, "notes_on_the_results": {"notes": ["The forces are those of the antiferromagnetic state that was calculated, at 0 K. Its spins then have less symmetry than the crystal, so the fit averages the force constants over their domains, and misses the harmonic forces by 1.4%. Heat that the spins carry is left out, and so is their scattering of phonons. That scattering would lower the lattice's part, above all where the spins are disordered. In our test at 300 K, MnF₂, MnO and MnTe, and NiO and Fe₂O₃ with a U, came out at 0.7 to 1.4 times their measured conductivities, but Cr₂O₃ at 3.4 times.", "The conductivity would be 6% higher without four-phonon scattering, and 1% lower in the relaxation-time approximation.", "Our own correction for the longest sound waves, which phono3py's mesh samples poorly, gives 14% of the conductivity.", "By the fitted force constants, the lowest optical mode at Γ is 109 cm⁻¹, with 80% of its kinetic energy on Cu; and the lowest mode of the waves that double the cell, at q = (1/2, 0, 1/2), is 70 cm⁻¹, with 42% of its kinetic energy on Pd, 20% on O (10% on O1), 19% on Cu and 19% on Zn. A mode can be low because its atoms are heavy, so these shares needn't show which atom is held most loosely.", "A separate calculation of its harmonic spectrum, by frozen waves, found no imaginary mode at its own wavevectors.", "The remaining notes are on the crystal's structure and ground state.", "Without a U, the gap in r²SCAN of a compound with moments on an open d shell can be several times too narrow."]}, "run_times": {"this_property": ["Drawing of randomly displaced supercells: 2 s on 4 vCPUs (Intel Xeon).", "r²SCAN single point, 54 runs (spin-polarised): from 67 s (84 atoms, 18 k-points) to 7.3 min (140 atoms, 36 k-points) on 16 vCPUs (AMD EPYC), summing to 2.4 h.", "PBEsol+U single point, 2 runs (28 atoms, 32 k-points, spin-polarised): 23 to 33 s each on 4 vCPUs (AMD EPYC).", "PBEsol+U single point, 2 runs (28 atoms, 144 k-points, spin-polarised): 25 to 33 s each on 16 vCPUs (AMD EPYC).", "PBEsol+U search for the lowest filling of the orbitals (28 atoms, 8 k-points, spin-polarised, light settings): 23 s on 4 vCPUs (AMD EPYC).", "PBEsol+U relaxation (28 atoms, 72 k-points, spin-polarised, 5 steps): 33 s on 16 vCPUs (AMD EPYC).", "PBEsol+U single point with band energies, 3 runs (28 atoms, 144 k-points, spin-polarised): from 34 s (bands at 17 k-points) to 84 s (bands at 150 k-points) on 16 vCPUs (AMD EPYC), summing to 2.7 min.", "PBEsol+U DFPT permittivity and Born charges with their ground state (28 atoms, 75 k-points, further k-points of its own for the field's response, spin-polarised): 2.4 min on 16 vCPUs (AMD EPYC).", "phono3py and FourPhonon, phonon Boltzmann transport with three-phonon scattering and randomly sampled four-phonon processes, after a fit of force constants to given forces (14 atoms, 630 three-phonon q-points): 4.8 min on 16 vCPUs (AMD EPYC).", "Together these used 42 vCPU-hours."]}}